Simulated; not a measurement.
{"formula": "GaAl(PO4)2", "space_group": "C2", "property": "Pockels effect", "method": {"name": "r²SCAN perturbation theory for χ⁽²⁾, the Raman tensors, the Born charges and the vibrations at Γ, in a clamped cell at 0 K and at low optical frequency", "program": "The DFT code, with our own scripts for combining those by Veithen, Gonze and Ghosez's formula", "known_error": "In our tests on ten bulk crystals with gaps over 1.5 eV in r²SCAN, a main entry was typically 16% from the measured one and 0.6 to 1.3 times it, but three or four times off against films of AlN and GaN, and other entries were rougher."}, "notes": ["r is in Voigt's notation, with x, y and z along a, b and c. Symmetry gives the entries that aren't listed, and all change sign in the inverted crystal.", "Each largest value is over all polarisations of the light and directions of the field. The field's sense, which isn't given, is the one that makes r positive, and its parts' signs follow that.", "A field E changes the refractive index n by −n³rE/2.", "The electrons' and the ions' parts are given for the six largest entries only.", "The remaining notes are on the crystal's structure and ground state.", "The gap in r²SCAN is typically 20 to 30% too narrow, by our tests."], "values": {"largest_r_pm_per_V": 0.81, "largest_n3r_pm_per_V": 2.85, "largest_n3r_over_the_permittivity_along_the_field_pm_per_V": 0.66, "of_the_largest_r": {"light_polarised": "at θ = 81° from z and φ = 44° from x", "field": "at θ = 56° from z and φ = 18° from x", "electrons_part_pm_per_V": 0.4, "ions_part_pm_per_V": 0.42, "clamped_permittivity_along_the_field": 4.34, "vibrations_that_give_most": [{"frequency_cm-1": 105, "part_pm_per_V": 0.33, "kinetic_energy": "55% on O, 20% on Ga and 16% on P"}, {"frequency_cm-1": 338, "part_pm_per_V": -0.17, "kinetic_energy": "78% on O and 14% on Ga"}, {"frequency_cm-1": 415, "part_pm_per_V": -0.17, "kinetic_energy": "59% on O and 30% on Ga"}]}, "r_pm_per_V": {"r61": 0.58, "r32": -0.57, "r63": 0.5, "r12": 0.36, "r41": 0.34, "r43": -0.16, "r52": 0.15, "r22": 0.01}, "electrons_parts_pm_per_V": {"r61": 0.29, "r32": -0.13, "r63": 0.19, "r12": 0.29, "r41": 0.19, "r43": -0.13}, "ions_parts_pm_per_V": {"r61": 0.29, "r32": -0.44, "r63": 0.32, "r12": 0.06, "r41": 0.15, "r43": -0.03}, "refractive_indices_for_light_polarised": {"at θ = 2° from z and φ = 0° from x": 1.512, "at θ = 88° from z and φ = 180° from x": 1.519, "along b": 1.52}}, "structure": {"cell": {"a": 7.044, "b": 7.028, "c": 6.911, "beta": 90.53}, "sites": [["Ga", "2a", 0, 0, 0], ["Al", "2b", 0, 0.6208, 0.5], ["P", "4c", 0.1871, 0.3086, 0.7498], ["O", "4c", 0.0551, 0.1387, 0.7855], ["O", "4c", 0.0682, 0.4833, 0.6981], ["O", "4c", 0.1836, 0.7655, 0.421], ["O", "4c", 0.1991, 0.8452, 0.0634]], "relaxed_in": "r²SCAN", "starting_structure": "a calculated one from the Materials Project"}, "ground_state": {"method": "r²SCAN", "program": "dft", "energy_above_hull_meV_per_atom": 8, "magnetic_order": "none"}, "notes_on_the_results": {"notes": ["The electrons' response keeps r²SCAN's own gap, which is about 5.7 eV on its k-mesh, though a mesh can miss the band edges. The cell is clamped, as above its acoustic resonances, so the part that a piezoelectric strain adds is left out.", "The product n³r is largest for about the same light and field as r.", "The ratio of n³r to the clamped permittivity along the field is largest for about the same light and field as r."]}, "run_times": {"this_property": ["r²SCAN DFPT Raman tensors and χ⁽²⁾ with their ground state (12 atoms, 48 k-points, further k-points of its own for the field's response): 52 s on 16 vCPUs (Intel Xeon).", "r²SCAN DFPT Γ-point phonons, permittivity and Born charges with their ground state (12 atoms, 64 k-points, further k-points of its own for the field's response): 15 s on 16 vCPUs (AMD EPYC).", "Together these used 18 vCPU-minutes."]}}